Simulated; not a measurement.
{"formula": "PtAgZn4", "space_group": "C2/m", "property": "orbital make-up of the electronic states", "method": {"name": "r²SCAN, with Löwdin's projections of the states", "program": "our DFT code", "known_error": "In our tests on 61 crystals, our DFT code and VASP agreed within 0.05 eV on a centre and 1 point on a share nine times in ten, but another choice of orbitals often changes a share by 10 to 60% of itself, and typically moves a centre by 0.1 eV, or by 0.3 for an early metal's d and 0.7 for a metal's p."}, "notes": ["Our DFT code projects the states on free atoms' orbitals, made orthogonal by Löwdin's method, and our own script averages over energy, so counts and shares are approximate.", "A shell's centre is the mean energy of the middle 80% of its filled states, over all its element's atoms, and its marks are the means around their 10% and 90% points. Its count includes its share of the bonds, so a formally empty shell has one too.", "In our tests against measurement (in arXiv:1505.05245 and arXiv:2007.11150), r²SCAN put the d states of Zn and Cd 1.6 to 3.2 eV too high.", "Energies are from the Fermi level, and states are counted down to −12 eV, or −17 for Zn 3d. A shell may have gaps between its marks, so its centre is a mean and needn't be a level. Weight in a distant band can pull a mark far out, and the centre too.", "Densities of states are of both spins, and are converged to about 5%, except beside narrow peaks and in dips. Those at the Fermi level are averaged over about 0.1 eV, so beside a steep edge they take in its tail.", "These states are calculated without spin–orbit coupling, which would split Pt 5d."], "caution": "Some of these results are doubtful; see the notes after them.", "values": {"filled_shells": {"Pt 5d": {"electrons_per_atom": 9.3, "centre_eV": -3.66, "lower_mark_eV": -6.2, "upper_mark_eV": -2.0}, "Ag 4d": {"electrons_per_atom": 9.9, "centre_eV": -5.6, "lower_mark_eV": -7.2, "upper_mark_eV": -4.5}, "Zn 3d": {"electrons_per_atom": 10.0, "centre_eV": -7.84, "lower_mark_eV": -8.4, "upper_mark_eV": -7.1}}, "states_at_the_fermi_level_per_eV_per_atom": 0.25, "mean_states_per_eV_per_atom_in_ranges_from_the_fermi_level": {"−1.5 to 0 eV": 0.28, "−0.3 to 0 eV": 0.26, "0 to 0.3 eV": 0.26, "0 to 1.5 eV": 0.24}, "shares_at_the_fermi_level_percent": {"Pt 5d": 15, "Ag 4d": 2, "Zn 3d": 2, "the rest": 81}, "states_at_the_fermi_level_per_eV_per_atom_of_its_element": {"Pt 5d": 0.22, "Ag 4d": 0.031, "Zn 3d": 0.006}}, "structure": {"cell": {"a": 9.168, "b": 2.865, "c": 7.237, "beta": 113.24}, "sites": [["Pt", "2a", 0, 0, 0], ["Ag", "2c", 0, 0, 0.5], ["Zn", "4i", 0.329, 0, 0.6732], ["Zn", "4i", 0.3348, 0, 0.1584]], "relaxed_in": "r²SCAN", "starting_structure": "a calculated one from the Alexandria database"}, "ground_state": {"method": "r²SCAN", "program": "our DFT code", "energy_above_hull_meV_per_atom": 75, "magnetic_order": "none"}, "notes_on_the_results": {"notes": ["Within 1.5 eV of the Fermi level the density of states, per eV and atom and averaged over about 0.1 eV, is highest (0.31) at −0.40 eV. Within 1.5 eV of the Fermi level it is lowest (0.21) at +1.30 eV.", "The rest of the states lies in shells that aren't named, such as most elements' outer s, or in no orbital, as between the atoms. At the Fermi level it is so large that the named shells are a poor description. Most metals' empty p shells aren't projected on, so their neighbours' counts and shares take in part of that weight."]}, "run_times": {"this_property": ["Our DFT code, r²SCAN single point with density of states (6 atoms, 13×13×13 k-mesh, 25×25×25 k-mesh for the density of states): 61 s on 16 vCPUs (AMD EPYC)."]}}